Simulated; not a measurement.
{"formula": "Bi2OSe2", "space_group": "P4/nmm", "property": "surface energy and band edges", "of": {"face": "(1 0 2)", "termination": "Se, with Se at 0.23 Å and O at 0.71 Å beneath it as cut"}, "method": {"name": "r²SCAN+rVV10 on a slab, with HSE06 for the band edges that are marked so", "program": "dft", "known_error": "In our tests on ten faces, ionisation energies were on average 0.4 eV off in HSE06 and 0.8 in r²SCAN, and up to 1.1 and 1.7 too low (MgO), and seven faces' affinities 0.3 and 0.4 eV off on average, and up to 0.9 and 1.2; the surface energy is untested."}, "notes": ["The band edges are the crystal's own, and leave out the face's states in the gap.", "Layers, chains or molecules can stay where the learned potential left them, with forces under the limit, so the outer atoms' moves are unsure.", "The cut breaks 11.9 Bi–Se (2.91 to 3.21 Å) and 3.0 Bi–O (2.36 Å) bonds per nm², for the two new faces together.", "The slab is bare and stoichiometric. A learned potential (PET-OMat) chose its cut and starting positions, from which r²SCAN+rVV10 relaxed it, with its middle held. A reconstruction may have been missed.", "The remaining notes are on the crystal's structure and ground state.", "The ground state's two gaps alone don't show whether spin–orbit coupling has inverted the bands.", "Without spin–orbit coupling, the gap in r²SCAN+rVV10 of a compound of Pb, Bi or Po can be far wider than the real one, as it is in PbTe and Bi₂Te₃.", "With spin–orbit coupling a gap in r²SCAN+rVV10 is usually too narrow, unless the bands are inverted, so it needn't be nearer the real one than the gap without."], "caution": "Some of these results are doubtful; see the notes after them.", "structure": {"origin_choice": 2, "cell": {"a": 4.04, "c": 14.621}, "sites": [["Bi", "2c", 0.25, 0.25, 0.0835], ["Bi", "2c", 0.25, 0.25, 0.6365], ["O", "2a", 0.75, 0.25, 0], ["Se", "2c", 0.25, 0.25, 0.3999], ["Se", "2c", 0.25, 0.25, 0.8168]], "relaxed_in": "r²SCAN+rVV10", "starting_structure": "a calculated one from the Materials Project", "slab": {"atoms": 50, "thickness_A": 17.7, "surface_cell": {"a": 4.04, "b": 16.71, "gamma": 90.0}}}, "values": {"surface_energy_J_per_m2": 0.66, "ionisation_energy_eV": 5.92, "electron_affinity_eV": 4.96, "ionisation_energy_hse06_eV": 6.01, "electron_affinity_hse06_eV": 4.91, "gap_at_face_eV": 0.37, "filled_surface_states_above_valence_top_eV": 0.3, "empty_surface_states_below_conduction_bottom_eV": 0.29, "tensile_surface_stress_averaged_over_directions_N_per_m": 1.3, "outer_atoms_move_out_from_slab_middle_A": {"Se": 0.4}}, "ground_state": {"method": "r²SCAN+rVV10", "program": "dft", "energy_above_hull_meV_per_atom": 32, "magnetic_order": "none"}, "notes_on_the_results": {"notes": ["The surface energy isn't converged with thickness: a thinner slab gives 0.58 J/m².", "The surface stress isn't converged with thickness: a thinner slab gives 0.7 N/m.", "The values leave out spin–orbit coupling, which takes the crystal's gap from 0.96 to 0.38 eV, and can move both band edges. If it inverts the bands, the real face may have states that cross the gap.", "Another cut of this face gives 0.63 J/m²."]}, "run_times": {"this_property": ["The learned potential PET-OMat, first guess at the structure, which DFT may not use (10 atoms): 11 s on 4 vCPUs (AMD EPYC).", "The learned potential PET-OMat, screening and relaxations of candidate slabs, 3 runs (at most 128 atoms): from 30 s (1 face) to 3.4 min (14 faces) on 16 vCPUs, summing to 4.9 min.", "r²SCAN+rVV10 relaxation in a fixed cell (10 atoms, 16 k-points, cell with vacuum, 5 steps): 44 s on 4 vCPUs (AMD EPYC).", "r²SCAN+rVV10 relaxation in a fixed cell, 7 runs (cell with vacuum): from 22 s (20 atoms, 16 k-points, 2 steps) to 19 min (50 atoms, 12 k-points, 7 steps) on 16 vCPUs (AMD EPYC), summing to 55 min.", "r²SCAN+rVV10 single point, 9 runs: from 9 s (10 atoms, 50 k-points) to 1.8 min (30 atoms, 4 k-points, cell with vacuum) on 4 vCPUs, summing to 5.6 min.", "r²SCAN+rVV10 single point, 7 runs (cell with vacuum): from 24 s (30 atoms, 8 k-points) to 2.8 min (50 atoms, 14 k-points) on 16 vCPUs, summing to 10 min.", "r²SCAN+rVV10 single point with band energies, 4 runs (cell with vacuum): from 29 s (20 atoms, 49 k-points, bands at 23 k-points) to 5.0 min (50 atoms, 14 k-points, bands at 21 k-points) on 16 vCPUs, summing to 15 min.", "r²SCAN+rVV10 single point with band energies, 2 runs (10 atoms, bands at 1 k-point): 14 s (36 k-points) and 18 s (98 k-points) on 4 vCPUs (AMD EPYC).", "HSE06 single point with band energies (10 atoms, 98 k-points, bands at 3 k-points): 61 s on 16 vCPUs (AMD EPYC).", "HSE06 single point, 4 runs (cell with vacuum): from 37 s (10 atoms, 16 k-points) to 16 min (30 atoms, 8 k-points) on 16 vCPUs (AMD EPYC), summing to 33 min.", "Together these used 32 vCPU-hours.", "These runs were for 4 cuts of its faces together."]}}